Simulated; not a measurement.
{"subject": "A step of wet etching: the Si–N bond of SiF₃–N(SiH₃)₂, attacked in water by OH⁻, with 3 further water molecules", "context": "The cluster is a free molecule that stands for one site of silicon nitride, with no lattice to hold it. The etchant is met in TMAH, KOH and ammonia baths. Clusters and etchants are crossed systematically, so this needn't be a workable etch, and one step's rate isn't a film's etch rate.", "cluster_smiles": "F[Si:1](F)(F)[N:2]([SiH3])[SiH3]", "etchant_smiles": "[OH-:3]", "numbered_atoms": "1 is the centre, 2 leaves it, and 3 or an atom like it attacks. Protons on N, O, S and halogens are free to move, so the names are of the starting forms.", "total_charge": -1, "method": {"search": "A learned potential (OrbMol-v2), with a correction for the solvent that we fitted to DFT, searched at random for the complexes, intermediates and saddles, with protons passing directly or by way of the other molecules. It kept only paths on which the named etchant breaks the named bond, though a water may bind the centre too, and which leave the cluster's other bonds whole. So an attack by another of the molecules, on another bond or on a capping group may be faster. Most of that search ran on a quicker network that we taught to copy the potential, which then refined the lowest. All structures are closed shells, so no path by way of radicals, or of the solid's own electrons and holes, was searched.", "structures_and_vibrations": "B3LYP-D4 in PySCF, in a C-PCM continuum of water with SMD's radii (but at least 2 Å for metals), then converged the lowest candidates, followed each saddle downhill to both its ends by relaxations in short steps, and gave the vibrations, by differences of its forces. Its basis is def2-SVP on H to F, and def2-TZVP on heavier atoms without the main groups' f functions, with diffuse functions on N, chalcogens and halogens. Every structure, vibration and energy here is from DFT or beyond. ", "energies": "Final energies are single points by PySCF, in the def2-TZVPD basis with density fitting, in SMD's continuum of water at 25 °C, with SMD18's radii for Br and I and at least 2 Å for each metal. Elements past Kr have def2's scalar-relativistic core potentials, and there is no other relativity, no spin–orbit coupling and no counterpoise correction. The second continuum is C-PCM, with 1.2 times the van der Waals radii (1.32 Å for H, and at least 2.4 Å for metals) and no surface tensions. The values in a vacuum are on the same structures. There most ions with two or more negative charges don't bind their last electrons, which only the basis holds in. CCSD(T) is a composite estimate of its basis limit in a vacuum, with ωB97M-V's solvation energy added: Hartree–Fock in quadruple zeta, MP2's correlation extrapolated from triple and quadruple zeta (both by PySCF), and Psi4's DLPNO-CCSD(T) less its local MP2 in triple zeta, with its normal cut-offs, but for a tight one on pairs and looser ones on triples. The bases are jun-cc-pV(n+d)Z for H, B to F and Al to Cl, cc-pwCVnZ for the d block, and aug-cc-pwCVnZ less its highest diffuse shell for the heavier p block, with core potentials from Cu on. The d block's outer cores and the heavier p block's d shells are correlated, and other cores are frozen. On 14 small reactions of ours, the local approximation was 0.014 eV (0.6% of their mean size) from canonical CCSD(T) on average, and at most 0.04 eV (3%), and bound every complex a little too weakly.", "charges_and_bond_orders": "Charges, Wiberg's bond orders (both in intrinsic atomic orbitals) and frontier levels are ωB97M-V's in SMD. Atoms are numbered by their lines in that point's own structure, and angles are in degrees.", "free_energies": "A free energy adds to each method's energy the zero-point and thermal terms of a rigid rotor and harmonic oscillator, with Grimme's free-rotor entropy for soft modes, at 1 mol/L. Each state is the lowest arrangement that was found for it, with no symmetry number or entropy of conformers, so values are for one bond. Changes of conformer and of hydrogen bonds, the moves of protons away from an intermediate's centre or within the reactants' and products' complexes, and a metal's uptake of water are all taken to be fast.", "barriers_and_rates": "The barrier is the largest rise in free energy along the path, from the separate reactants, their complex, or any intermediate that is reached before that rise's top. B3LYP-D4, with estimated thermal terms, judges which minima off the path are so reached. But where such a minimum seemed deep enough to raise the barrier, and its way in lay within about 30 kJ/mol of that top, ωB97M-V at 25 °C settles it for all methods. Every method's barrier is along the path that is lowest by ωB97M-V, which needn't be its own lowest. Rates are Eyring's, with no tunnelling or recrossing. The continuum is that of pure water at 25 °C at every temperature, which is a rough stand-in for a hot or concentrated bath, and its own entropy is counted in the energy. Bringing molecules together costs a gas's entropy here, so a barrier from the separate reactants probably grows too fast with temperature, by roughly 15 kJ/mol in 100 K, and these rates give no reliable activation energy."}, "known_errors": "These calculations missed their check against measurements, in every method. On 31 measured rates of molecules in water, ωB97M-V's barriers are 13 kJ/mol (17%) off on average, which is over a hundredfold in rate. It orders 49 of 53 clearly different pairs of molecules' rates rightly, but its differences are about as far off as the measured ones are large. Against 19 etch rates of Si, Ge and their compounds, each taken as one site's barrier, it's 27 kJ/mol (30%) off, and orders only 16 of 21 clear pairs rightly, so it doesn't predict selectivities. Its 22 activation energies are 30 kJ/mol (51%) too low on average. No molecule tested an oxidation, fluoride's attack on Si, or any bond of Si or Ge but Si–O, and nothing tested HfO₂, ZrO₂, a low-k film or any III–V compound but AlN. For Si–N bonds, ωB97M-V's barriers are 38 kJ/mol (40%) too low on average against six etch rates of silicon nitride, and they wrongly make it faster than silica in dilute HF. Water's own path also runs in such a bath, so a barrier above water's doesn't mean that this etchant slows the step. In our own tests, three new searches in place of the one, with an earlier and less thorough way of following them up, moved 102 barriers by 4 kJ/mol (6%) on average, 13 of them by over 10, and by at most 26. Converging and vibrating the structures again in a triple-zeta basis on every atom moved 21 smaller cases' barriers by 1.2 kJ/mol (1.4%) on average, and by at most 4. The forces leave out the grid's response. Adding it, on a finer grid, moved 34 structures' free energies by 0.3 kJ/mol on average (0.4% of a typical barrier), and by at most 3.", "separate_reactants": {"about": "The zero of every level is the cluster alone at 1 mol/L, and the etchant together with its waters at 1 mol/L, each in the continuum.", "cluster": {"centre": "Si2", "centre's_charge": 2.08, "centre's_neighbours": [{"atoms": "Si2–N5", "group": "N(Si)(Si), which leaves", "length_ang": 1.675, "bond_order": 0.83, "charge": -1.36, "hydrogen_bonds_accepted": 0}, {"atoms": "Si2–F1", "group": "F", "length_ang": 1.591, "bond_order": 0.66, "charge": -0.56, "hydrogen_bonds_accepted": 0, "angle_from_the_leaving_atom": 114}, {"atoms": "Si2–F3", "group": "F", "length_ang": 1.592, "bond_order": 0.65, "charge": -0.56, "hydrogen_bonds_accepted": 0, "angle_from_the_leaving_atom": 110}, {"atoms": "Si2–F4", "group": "F", "length_ang": 1.592, "bond_order": 0.66, "charge": -0.56, "hydrogen_bonds_accepted": 0, "angle_from_the_leaving_atom": 114}], "highest_filled_eV": -10.519, "lowest_empty_eV": 0.73}, "etchant_with_its_waters": {"molecules": "OH⁻ + 3 H₂O", "highest_filled_eV": -9.85}}, "mechanism": "associative: the centre takes a new group, and the bond breaks afterwards", "lowest_path_found": [{"point": "the reactants' complex", "molecules": "Si₃H₆NF₃ + OH⁻ + 3 H₂O", "free_energy_at_25_C_kJ_per_mol": {"ωB97M-V": 33.8, "PBE0-D3(BJ)": 35.0, "r²SCAN-D4": 31.9, "LC-ωPBE-D3(BJ)": 35.9, "CCSD(T)": 37.8, "ωB97M-V in C-PCM": 42.4}, "energy_without_thermal_terms_by_ωB97M-V_kJ_per_mol": -26.0, "centre": "Si2", "centre's_charge": 2.06, "centre's_neighbours": [{"atoms": "Si2–N5", "group": "N(Si)(Si), which leaves", "length_ang": 1.676, "bond_order": 0.83, "charge": -1.35, "hydrogen_bonds_accepted": 0}, {"atoms": "Si2–F1", "group": "F", "length_ang": 1.594, "bond_order": 0.65, "charge": -0.57, "hydrogen_bonds_accepted": 0, "angle_from_the_leaving_atom": 113}, {"atoms": "Si2–F3", "group": "F", "length_ang": 1.59, "bond_order": 0.66, "charge": -0.56, "hydrogen_bonds_accepted": 0, "angle_from_the_leaving_atom": 111}, {"atoms": "Si2–F4", "group": "F", "length_ang": 1.592, "bond_order": 0.65, "charge": -0.56, "hydrogen_bonds_accepted": 0, "angle_from_the_leaving_atom": 115}]}, {"point": "held point 1", "what": "No lower saddle was found for this part, in which Si2–O11 forms and H24 moves from O11 to O10. In its place this is the structure relaxed with Si2–O11 held apart, from which DFT falls to the bonded side when it's let go.", "force_left_on_that_bond_eV_per_ang": 0.09, "free_energy_at_25_C_kJ_per_mol": {"ωB97M-V": 32.3, "PBE0-D3(BJ)": 35.5, "r²SCAN-D4": 30.8, "LC-ωPBE-D3(BJ)": 36.1, "CCSD(T)": 37.1, "ωB97M-V in C-PCM": 37.7}, "energy_without_thermal_terms_by_ωB97M-V_kJ_per_mol": -26.7, "note": "By ωB97M-V, with the thermal terms, it lies under a neighbouring minimum, and so is no barrier from that side.", "centre": "Si2", "centre's_charge": 2.06, "centre's_neighbours": [{"atoms": "Si2–N5", "group": "N(Si)(Si), which leaves", "length_ang": 1.676, "bond_order": 0.84, "charge": -1.35, "hydrogen_bonds_accepted": 0}, {"atoms": "Si2–F1", "group": "F", "length_ang": 1.594, "bond_order": 0.65, "charge": -0.56, "hydrogen_bonds_accepted": 0, "angle_from_the_leaving_atom": 116}, {"atoms": "Si2–F3", "group": "F", "length_ang": 1.597, "bond_order": 0.65, "charge": -0.57, "hydrogen_bonds_accepted": 0, "angle_from_the_leaving_atom": 111}, {"atoms": "Si2–F4", "group": "F", "length_ang": 1.588, "bond_order": 0.66, "charge": -0.56, "hydrogen_bonds_accepted": 0, "angle_from_the_leaving_atom": 114}, {"atoms": "Si2–O11", "group": "OH₂", "length_ang": 3.367, "bond_order": 0, "charge": -0.86, "hydrogen_bonds_accepted": 0, "angle_from_the_leaving_atom": 79}]}, {"point": "intermediate 1", "what": "an adduct", "molecules": "Si₃H₇NOF₃⁻ + 3 H₂O", "free_energy_at_25_C_kJ_per_mol": {"ωB97M-V": -81.8, "PBE0-D3(BJ)": -72.0, "r²SCAN-D4": -76.6, "LC-ωPBE-D3(BJ)": -76.2, "CCSD(T)": -72.6, "ωB97M-V in C-PCM": -83.5}, "energy_without_thermal_terms_by_ωB97M-V_kJ_per_mol": -165.2, "centre": "Si2", "centre's_charge": 1.95, "centre's_neighbours": [{"atoms": "Si2–N5", "group": "N(Si)(Si), which leaves", "length_ang": 1.752, "bond_order": 0.7, "charge": -1.33, "hydrogen_bonds_accepted": 0}, {"atoms": "Si2–F1", "group": "F", "length_ang": 1.716, "bond_order": 0.48, "charge": -0.64, "hydrogen_bonds_accepted": 0, "angle_from_the_leaving_atom": 91}, {"atoms": "Si2–F3", "group": "F", "length_ang": 1.724, "bond_order": 0.47, "charge": -0.64, "hydrogen_bonds_accepted": 0, "angle_from_the_leaving_atom": 91}, {"atoms": "Si2–F4", "group": "F", "length_ang": 1.649, "bond_order": 0.59, "charge": -0.61, "hydrogen_bonds_accepted": 0, "angle_from_the_leaving_atom": 120}, {"atoms": "Si2–O9", "group": "OH", "length_ang": 1.671, "bond_order": 0.7, "charge": -0.9, "hydrogen_bonds_accepted": 1, "angle_from_the_leaving_atom": 123}]}, {"point": "saddle 1", "what": "Between the two ends of its descents, Si2–O10 forms.", "unstable_mode_per_cm": "37i", "that_mode_mostly_changes": ["Si2–O10"], "free_energy_at_25_C_kJ_per_mol": {"ωB97M-V": -40.2, "PBE0-D3(BJ)": -24.6, "r²SCAN-D4": -34.6, "LC-ωPBE-D3(BJ)": -31.7, "CCSD(T)": -29.1, "ωB97M-V in C-PCM": -47.3}, "energy_without_thermal_terms_by_ωB97M-V_kJ_per_mol": -122.6, "centre": "Si2", "centre's_charge": 1.93, "centre's_neighbours": [{"atoms": "Si2–N5", "group": "N(Si)(Si), which leaves", "length_ang": 1.767, "bond_order": 0.65, "charge": -1.34, "hydrogen_bonds_accepted": 0}, {"atoms": "Si2–F1", "group": "F", "length_ang": 1.692, "bond_order": 0.53, "charge": -0.64, "hydrogen_bonds_accepted": 0, "angle_from_the_leaving_atom": 103}, {"atoms": "Si2–F3", "group": "F", "length_ang": 1.688, "bond_order": 0.53, "charge": -0.62, "hydrogen_bonds_accepted": 0, "angle_from_the_leaving_atom": 97}, {"atoms": "Si2–F4", "group": "F", "length_ang": 1.679, "bond_order": 0.53, "charge": -0.63, "hydrogen_bonds_accepted": 0, "angle_from_the_leaving_atom": 103}, {"atoms": "Si2–O10", "group": "OH₂", "length_ang": 2.636, "bond_order": 0.12, "charge": -0.78, "hydrogen_bonds_accepted": 0, "angle_from_the_leaving_atom": 176}, {"atoms": "Si2–O11", "group": "OH", "length_ang": 1.723, "bond_order": 0.6, "charge": -0.87, "hydrogen_bonds_accepted": 1, "angle_from_the_leaving_atom": 100}]}, {"point": "intermediate 2", "what": "an adduct", "molecules": "Si₃H₉NO₂F₃⁻ + 2 H₂O", "free_energy_at_25_C_kJ_per_mol": {"ωB97M-V": -44.5, "PBE0-D3(BJ)": -28.5, "r²SCAN-D4": -40.3, "LC-ωPBE-D3(BJ)": -36.7, "CCSD(T)": -30.2, "ωB97M-V in C-PCM": -51.7}, "energy_without_thermal_terms_by_ωB97M-V_kJ_per_mol": -131.6, "centre": "Si2", "centre's_charge": 1.9, "centre's_neighbours": [{"atoms": "Si2–N5", "group": "N(Si)(Si), which leaves", "length_ang": 1.807, "bond_order": 0.61, "charge": -1.33, "hydrogen_bonds_accepted": 0}, {"atoms": "Si2–F1", "group": "F", "length_ang": 1.71, "bond_order": 0.5, "charge": -0.65, "hydrogen_bonds_accepted": 0, "angle_from_the_leaving_atom": 98}, {"atoms": "Si2–F3", "group": "F", "length_ang": 1.704, "bond_order": 0.5, "charge": -0.63, "hydrogen_bonds_accepted": 0, "angle_from_the_leaving_atom": 93}, {"atoms": "Si2–F4", "group": "F", "length_ang": 1.694, "bond_order": 0.5, "charge": -0.65, "hydrogen_bonds_accepted": 0, "angle_from_the_leaving_atom": 98}, {"atoms": "Si2–O10", "group": "OH₂", "length_ang": 2.07, "bond_order": 0.31, "charge": -0.7, "hydrogen_bonds_accepted": 0, "angle_from_the_leaving_atom": 176}, {"atoms": "Si2–O11", "group": "OH", "length_ang": 1.745, "bond_order": 0.56, "charge": -0.87, "hydrogen_bonds_accepted": 1, "angle_from_the_leaving_atom": 95}]}, {"point": "saddle 2", "what": "Between the two ends of its descents, Si2–N5 breaks, H22 moves from O8 to O11 and H23 moves from O11 to N5.", "unstable_mode_per_cm": "1019i", "that_mode_mostly_changes": ["O11–H23", "N5–H23"], "free_energy_at_25_C_kJ_per_mol": {"ωB97M-V": 3.5, "PBE0-D3(BJ)": 10.2, "r²SCAN-D4": -5.3, "LC-ωPBE-D3(BJ)": 3.0, "CCSD(T)": 21.1, "ωB97M-V in C-PCM": 1.4}, "energy_without_thermal_terms_by_ωB97M-V_kJ_per_mol": -71.6, "centre": "Si2", "centre's_charge": 1.91, "centre's_neighbours": [{"atoms": "Si2–N5", "group": "NH(Si)(Si), which leaves", "length_ang": 1.955, "bond_order": 0.46, "charge": -1.2, "hydrogen_bonds_accepted": 0}, {"atoms": "Si2–F1", "group": "F", "length_ang": 1.696, "bond_order": 0.51, "charge": -0.64, "hydrogen_bonds_accepted": 0, "angle_from_the_leaving_atom": 92}, {"atoms": "Si2–F3", "group": "F", "length_ang": 1.728, "bond_order": 0.47, "charge": -0.61, "hydrogen_bonds_accepted": 1, "angle_from_the_leaving_atom": 88}, {"atoms": "Si2–F4", "group": "F", "length_ang": 1.696, "bond_order": 0.52, "charge": -0.64, "hydrogen_bonds_accepted": 0, "angle_from_the_leaving_atom": 176}, {"atoms": "Si2–O8", "group": "OH₂", "length_ang": 1.878, "bond_order": 0.43, "charge": -0.75, "hydrogen_bonds_accepted": 0, "angle_from_the_leaving_atom": 89}, {"atoms": "Si2–O9", "group": "OH", "length_ang": 1.724, "bond_order": 0.59, "charge": -0.93, "hydrogen_bonds_accepted": 0, "angle_from_the_leaving_atom": 87}], "other_changing_bonds": [{"atoms": "N5–H23", "length_ang": 1.23, "bond_order": 0.49}, {"atoms": "O8–H22", "length_ang": 1.074, "bond_order": 0.57}, {"atoms": "O11–H22", "length_ang": 1.401, "bond_order": 0.27}, {"atoms": "O11–H23", "length_ang": 1.304, "bond_order": 0.35}], "other_imaginary_modes_counted_as_real_per_cm": ["28i"]}, {"point": "the products' complex", "molecules": "SiH₂O₂F₃⁻ + Si₂H₇N + 2 H₂O", "free_energy_at_25_C_kJ_per_mol": {"ωB97M-V": -100.1, "PBE0-D3(BJ)": -87.0, "r²SCAN-D4": -96.7, "LC-ωPBE-D3(BJ)": -93.2, "CCSD(T)": -94.6, "ωB97M-V in C-PCM": -101.3}, "energy_without_thermal_terms_by_ωB97M-V_kJ_per_mol": -179.3, "centre": "Si2", "centre's_charge": 1.99, "centre's_neighbours": [{"atoms": "Si2–N5", "group": "NH(Si)(Si), which leaves", "length_ang": 4.023, "bond_order": 0, "charge": -1.19, "hydrogen_bonds_accepted": 0}, {"atoms": "Si2–F1", "group": "F", "length_ang": 1.641, "bond_order": 0.59, "charge": -0.61, "hydrogen_bonds_accepted": 0}, {"atoms": "Si2–F3", "group": "F", "length_ang": 1.712, "bond_order": 0.51, "charge": -0.66, "hydrogen_bonds_accepted": 0}, {"atoms": "Si2–F4", "group": "F", "length_ang": 1.711, "bond_order": 0.47, "charge": -0.61, "hydrogen_bonds_accepted": 1}, {"atoms": "Si2–O10", "group": "OH", "length_ang": 1.677, "bond_order": 0.67, "charge": -0.88, "hydrogen_bonds_accepted": 2}, {"atoms": "Si2–O11", "group": "OH", "length_ang": 1.664, "bond_order": 0.72, "charge": -0.93, "hydrogen_bonds_accepted": 0}]}], "barrier": {"at_25_C_kJ_per_mol": {"ωB97M-V": 85.3, "PBE0-D3(BJ)": 82.1, "r²SCAN-D4": 71.2, "LC-ωPBE-D3(BJ)": 79.2, "CCSD(T)": 93.8, "ωB97M-V in C-PCM": 84.9}, "range_over_the_methods_kJ_per_mol": 22.6, "that_range_as_percent_of_ωB97M-V's_barrier": 27, "by_ωB97M-V_it_runs": "from intermediate 1 to saddle 2", "its_parts_by_ωB97M-V_kJ_per_mol": {"energy_in_a_vacuum": 109.6, "the_continuum": -16.0, "zero_point_energy": -14.1, "thermal_enthalpy": -4.0, "minus_T_times_entropy": 9.8}, "the_same_rise_by_the_structures'_B3LYP-D4_kJ_per_mol": 87.2}, "rates": [{"celsius": 25, "barrier_by_ωB97M-V_kJ_per_mol": 85.3, "log10_of_the_rate_per_second_with_1_mol_per_L_of_etchant": {"ωB97M-V": -2.1, "PBE0-D3(BJ)": -1.6, "r²SCAN-D4": 0.3, "LC-ωPBE-D3(BJ)": -1.1, "CCSD(T)": -3.6, "ωB97M-V in C-PCM": -2.1}}, {"celsius": 80, "barrier_by_ωB97M-V_kJ_per_mol": 86.8, "log10_of_the_rate_per_second_with_1_mol_per_L_of_etchant": {"ωB97M-V": 0.0, "PBE0-D3(BJ)": 0.5, "r²SCAN-D4": 2.1, "LC-ωPBE-D3(BJ)": 0.9, "CCSD(T)": -1.2, "ωB97M-V in C-PCM": 0.1}}], "another_path": {"mechanism": "associative: the centre takes a new group, and the bond breaks afterwards", "points": ["the reactants' complex", "held point 1", "intermediate 1", {"point": "saddle 3", "what": "Between the two ends of its descents, H23 moves from O10 to N5.", "unstable_mode_per_cm": "224i", "that_mode_mostly_changes": ["O10–H23", "N5–H23"], "free_energy_at_25_C_kJ_per_mol": {"ωB97M-V": 5.0, "PBE0-D3(BJ)": 5.9, "r²SCAN-D4": -4.7, "LC-ωPBE-D3(BJ)": 4.3, "CCSD(T)": 14.8, "ωB97M-V in C-PCM": 2.5}, "energy_without_thermal_terms_by_ωB97M-V_kJ_per_mol": -70.2, "centre": "Si2", "centre's_charge": 1.97, "centre's_neighbours": [{"atoms": "Si2–N5", "group": "NH(Si)(Si), which leaves", "length_ang": 1.961, "bond_order": 0.46, "charge": -1.17, "hydrogen_bonds_accepted": 0}, {"atoms": "Si2–F1", "group": "F", "length_ang": 1.645, "bond_order": 0.57, "charge": -0.59, "hydrogen_bonds_accepted": 0, "angle_from_the_leaving_atom": 87}, {"atoms": "Si2–F3", "group": "F", "length_ang": 1.68, "bond_order": 0.54, "charge": -0.64, "hydrogen_bonds_accepted": 0, "angle_from_the_leaving_atom": 172}, {"atoms": "Si2–F4", "group": "F", "length_ang": 1.65, "bond_order": 0.56, "charge": -0.58, "hydrogen_bonds_accepted": 0, "angle_from_the_leaving_atom": 86}, {"atoms": "Si2–O8", "group": "OH", "length_ang": 1.63, "bond_order": 0.79, "charge": -0.93, "hydrogen_bonds_accepted": 0, "angle_from_the_leaving_atom": 96}], "other_changing_bonds": [{"atoms": "N5–H23", "length_ang": 1.157, "bond_order": 0.58}, {"atoms": "O10–H23", "length_ang": 1.421, "bond_order": 0.27}]}, {"point": "intermediate 3", "what": "an adduct", "molecules": "Si₃H₈NOF₃ + OH⁻ + 2 H₂O", "free_energy_at_25_C_kJ_per_mol": {"ωB97M-V": -0.5, "PBE0-D3(BJ)": 2.3, "r²SCAN-D4": -6.4, "LC-ωPBE-D3(BJ)": -0.7, "CCSD(T)": 7.2, "ωB97M-V in C-PCM": -2.7}, "energy_without_thermal_terms_by_ωB97M-V_kJ_per_mol": -72.5, "centre": "Si2", "centre's_charge": 1.99, "centre's_neighbours": [{"atoms": "Si2–N5", "group": "NH(Si)(Si), which leaves", "length_ang": 2.068, "bond_order": 0.38, "charge": -1.12, "hydrogen_bonds_accepted": 0}, {"atoms": "Si2–F1", "group": "F", "length_ang": 1.636, "bond_order": 0.58, "charge": -0.59, "hydrogen_bonds_accepted": 0, "angle_from_the_leaving_atom": 85}, {"atoms": "Si2–F3", "group": "F", "length_ang": 1.667, "bond_order": 0.56, "charge": -0.63, "hydrogen_bonds_accepted": 0, "angle_from_the_leaving_atom": 174}, {"atoms": "Si2–F4", "group": "F", "length_ang": 1.633, "bond_order": 0.58, "charge": -0.58, "hydrogen_bonds_accepted": 0, "angle_from_the_leaving_atom": 86}, {"atoms": "Si2–O8", "group": "OH", "length_ang": 1.618, "bond_order": 0.82, "charge": -0.96, "hydrogen_bonds_accepted": 0, "angle_from_the_leaving_atom": 91}]}, {"point": "saddle 4", "what": "Between the two ends of its descents, Si2–N5 breaks and H18 moves from O8 to O9.", "unstable_mode_per_cm": "204i", "that_mode_mostly_changes": ["O9–H18", "O8–H18"], "free_energy_at_25_C_kJ_per_mol": {"ωB97M-V": 2.6, "PBE0-D3(BJ)": 3.5, "r²SCAN-D4": -5.2, "LC-ωPBE-D3(BJ)": 3.5, "CCSD(T)": 11.7, "ωB97M-V in C-PCM": -0.4}, "energy_without_thermal_terms_by_ωB97M-V_kJ_per_mol": -67.5, "centre": "Si2", "centre's_charge": 1.98, "centre's_neighbours": [{"atoms": "Si2–N5", "group": "NH(Si)(Si), which leaves", "length_ang": 2.112, "bond_order": 0.35, "charge": -1.14, "hydrogen_bonds_accepted": 0}, {"atoms": "Si2–F1", "group": "F", "length_ang": 1.634, "bond_order": 0.58, "charge": -0.58, "hydrogen_bonds_accepted": 0, "angle_from_the_leaving_atom": 84}, {"atoms": "Si2–F3", "group": "F", "length_ang": 1.666, "bond_order": 0.56, "charge": -0.63, "hydrogen_bonds_accepted": 0, "angle_from_the_leaving_atom": 173}, {"atoms": "Si2–F4", "group": "F", "length_ang": 1.641, "bond_order": 0.56, "charge": -0.57, "hydrogen_bonds_accepted": 1, "angle_from_the_leaving_atom": 85}, {"atoms": "Si2–O8", "group": "OH", "length_ang": 1.605, "bond_order": 0.87, "charge": -0.99, "hydrogen_bonds_accepted": 0, "angle_from_the_leaving_atom": 90}], "other_changing_bonds": [{"atoms": "O8–H18", "length_ang": 1.101, "bond_order": 0.53}, {"atoms": "O9–H18", "length_ang": 1.35, "bond_order": 0.32}]}, "the products' complex"], "barrier_at_25_C_kJ_per_mol": {"ωB97M-V": 86.8, "PBE0-D3(BJ)": 77.9, "r²SCAN-D4": 71.9, "LC-ωPBE-D3(BJ)": 80.5, "CCSD(T)": 87.5, "ωB97M-V in C-PCM": 86.0}}, "net_reaction": {"about": "That bond's reaction with the neutral reagent, between separate molecules in the continuum with no explicit water, each at 1 mol/L but for water, which is pure. Against eight measured equilibria, ωB97M-V's net reactions are 28 kJ/mol (109%) too favourable for the four in which HF replaces a borate's OH, and 6 (47%) off on average for the rest.", "smiles": "F[Si](F)(F)N([SiH3])[SiH3] + O >> O[Si](F)(F)F + [SiH3]N[SiH3]", "free_energy_at_25_C_kJ_per_mol": {"ωB97M-V": -38.2, "PBE0-D3(BJ)": -36.5, "r²SCAN-D4": -42.2, "LC-ωPBE-D3(BJ)": -33.6, "CCSD(T)": -39.1, "ωB97M-V in C-PCM": -42.2}, "energy_without_thermal_terms_by_ωB97M-V_kJ_per_mol": -18.8}, "other_saddles_or_held_points": {"about": "These are the structures' own B3LYP-D4 energies, with no thermal terms, above the reactants' complex. None is on the paths above.", "list": [{"between": ["the products' complex", "an adduct"], "is_a_saddle": true, "energy_kJ_per_mol": -107.0, "changing_bonds_ang": ["Si–N 2.40"]}, {"between": ["intermediate 2", "an adduct"], "is_a_saddle": true, "energy_kJ_per_mol": -40.0, "changing_bonds_ang": ["N–H 1.25", "O–H 1.28", "O–H 1.41", "O–H 1.07"]}]}, "starts_in_the_search": 7573, "series": ["Si–N(SiH₃)₂, with NH₂ or F on the centre, in which what changes is the number of F groups on the centre", "SiF₃ bound to N, in which what changes is the group that leaves", "SiF₃ bound to SiH₃ through a bridge, in which what changes is the bridge", "SiF₃–N(SiH₃)₂ with each etchant"], "structures_ang": {"the separate cluster": ["F -1.927 -1.935 0.408", "Si -1.650 -0.385 0.175", "F -2.467 0.034 -1.125", "F -2.358 0.335 1.406", "N -0.030 0.000 -0.006", "Si 1.137 -0.373 1.275", "Si 0.601 0.782 -1.466", "H 1.771 0.876 1.752", "H 2.174 -1.291 0.753", "H 0.373 -1.018 2.368", "H 2.046 0.982 -1.212", "H 0.401 -0.089 -2.646", "H -0.073 2.082 -1.682"], "the reactants' complex": ["F 2.046 -0.063 3.128", "Si 0.778 0.169 2.190", "F -0.079 1.308 2.894", "F -0.038 -1.192 2.314", "N 1.186 0.605 0.623", "Si 2.219 -0.439 -0.370", "Si 0.772 2.186 -0.063", "O -2.659 0.402 1.106", "O -1.964 -1.001 -0.980", "O -0.477 -2.996 -0.190", "O -1.005 0.464 -2.911", "H 3.491 0.263 -0.659", "H 2.482 -1.661 0.423", "H 1.540 -0.766 -1.640", "H 1.393 2.208 -1.406", "H 1.339 3.265 0.778", "H -0.693 2.354 -0.159", "H -2.436 1.318 0.891", "H -2.777 -1.391 -1.332", "H -1.056 -2.214 -0.491", "H -2.385 -0.131 0.282", "H -0.241 -2.786 0.724", "H -0.074 0.216 -2.998", "H -1.362 -0.118 -2.154"], "held point 1": ["F -1.442 -0.770 -2.011", "Si -0.293 -1.776 -1.556", "F 0.377 -2.221 -2.935", "F -1.028 -3.066 -0.990", "N 0.852 -1.145 -0.507", "Si 0.960 -1.517 1.222", "Si 2.135 -0.082 -1.119", "O 0.516 2.636 1.966", "O -0.824 2.276 -1.712", "O -1.571 1.687 0.714", "O -2.236 -0.817 1.022", "H 0.196 -2.744 1.521", "H 0.505 -0.383 2.049", "H 2.403 -1.736 1.495", "H 2.316 1.022 -0.151", "H 3.402 -0.838 -1.246", "H 1.715 0.428 -2.442", "H 0.960 1.866 2.350", "H -1.018 1.487 -2.238", "H -1.135 2.038 -0.772", "H -0.302 2.252 1.495", "H -2.333 2.235 0.950", "H -2.172 -0.998 1.969", "H -1.983 0.165 0.926"], "intermediate 1": ["F -0.372 -1.818 1.936", "Si -0.460 -0.129 1.643", "F -0.582 1.577 1.429", "F -0.737 0.098 3.252", "N 1.185 -0.115 1.040", "Si 1.891 1.398 0.538", "Si 2.055 -1.620 0.921", "O -0.761 0.848 -2.696", "O -1.782 -0.398 0.657", "O -2.727 1.662 -0.934", "O -1.101 -1.688 -1.678", "H 1.994 2.396 1.631", "H 1.190 2.021 -0.614", "H 3.279 1.119 0.085", "H 1.405 -2.599 0.013", "H 2.300 -2.272 2.232", "H 3.390 -1.325 0.338", "H -2.062 1.444 -1.633", "H -1.354 -1.343 -0.787", "H 0.062 1.218 -2.339", "H -2.152 0.398 0.207", "H -3.585 1.440 -1.326", "H -0.304 -2.218 -1.524", "H -0.771 -0.093 -2.391"], "saddle 1": ["F 0.746 0.763 2.016", "Si -0.250 0.360 0.710", "F -1.563 0.533 1.757", "F -1.199 -0.678 -0.208", "N -0.428 1.902 -0.135", "Si -1.576 3.056 0.450", "Si 0.542 2.172 -1.543", "O 1.180 -2.471 -1.643", "O -0.213 -3.923 0.202", "O -0.110 -1.888 2.081", "O 1.120 -0.289 -0.109", "H -2.987 2.608 0.310", "H -1.438 4.312 -0.332", "H -1.358 3.401 1.879", "H 1.996 2.267 -1.250", "H 0.358 1.127 -2.583", "H 0.137 3.468 -2.151", "H 1.148 -1.627 -1.113", "H 0.297 -3.486 -0.527", "H 0.295 -4.716 0.429", "H 0.676 -2.285 -2.449", "H 0.783 -1.893 2.456", "H 1.963 -0.070 0.309", "H -0.118 -2.642 1.445"], "intermediate 2": ["F 0.849 0.614 2.069", "Si -0.208 0.179 0.797", "F -1.527 0.541 1.815", "F -1.250 -0.658 -0.243", "N -0.281 1.788 -0.023", "Si -1.362 2.986 0.576", "Si 0.712 2.029 -1.410", "O 1.105 -2.489 -1.780", "O -0.134 -3.795 0.256", "O -0.225 -1.623 1.814", "O 1.141 -0.420 -0.132", "H -2.803 2.642 0.421", "H -1.157 4.253 -0.181", "H -1.143 3.319 2.010", "H 2.174 2.041 -1.129", "H 0.476 1.049 -2.503", "H 0.400 3.368 -1.987", "H 1.122 -1.667 -1.210", "H 0.262 -3.421 -0.574", "H -1.028 -4.077 0.009", "H 0.545 -2.264 -2.538", "H 0.533 -1.692 2.415", "H 1.995 -0.266 0.294", "H -0.197 -2.437 1.231"], "saddle 2": ["F -1.784 -1.833 -0.038", "Si -1.050 -0.495 0.703", "F -1.813 0.539 -0.451", "F -2.378 -0.296 1.740", "N 0.485 -0.604 -0.503", "Si 1.334 -2.160 -0.361", "Si 0.223 0.046 -2.130", "O -0.317 1.055 1.468", "O -0.136 -1.432 1.825", "O -1.817 3.127 0.471", "O 1.970 1.120 0.587", "H 2.371 -2.083 0.691", "H 0.457 -3.329 -0.166", "H 2.046 -2.375 -1.652", "H 1.456 -0.203 -2.921", "H -0.899 -0.619 -2.830", "H 0.028 1.510 -2.077", "H 2.607 0.700 1.184", "H -1.296 3.763 -0.043", "H -0.660 -2.110 2.272", "H -0.792 1.883 1.210", "H 0.716 1.192 1.208", "H 1.299 0.182 -0.022", "H -2.050 2.423 -0.163"], "the products' complex": ["F -1.164 -0.967 3.073", "Si -0.792 0.478 2.388", "F -2.194 1.158 3.098", "F 0.582 -0.251 1.675", "N -0.372 -1.016 -1.324", "Si -0.208 -0.396 -2.923", "Si 0.149 -2.522 -0.665", "O 0.301 2.517 -0.712", "O 2.457 0.800 -0.022", "O -1.368 0.804 0.847", "O 0.215 1.515 3.212", "H -0.258 -1.535 -3.875", "H 1.071 0.327 -3.168", "H -1.316 0.548 -3.216", "H -0.745 -2.930 0.447", "H 1.544 -2.516 -0.146", "H 0.091 -3.541 -1.746", "H 1.134 2.016 -0.580", "H 2.570 0.158 -0.739", "H 1.830 0.368 0.596", "H -0.349 1.982 -0.214", "H -2.255 1.193 0.830", "H -0.253 2.141 3.784", "H -0.671 -0.331 -0.617"], "saddle 3": ["F 0.475 0.650 2.767", "Si -0.483 1.056 1.493", "F -1.291 2.161 2.468", "F -0.014 2.300 0.515", "N 0.679 -0.079 0.396", "Si 2.184 0.737 -0.143", "Si 1.011 -1.688 1.110", "O -1.850 0.221 1.192", "O -1.176 2.039 -2.281", "O -0.499 -0.491 -1.861", "O -2.160 -1.869 -0.485", "H 1.910 1.562 -1.333", "H 2.746 1.542 0.961", "H 3.149 -0.333 -0.501", "H 1.233 -2.639 -0.001", "H 2.235 -1.607 1.939", "H -0.139 -2.118 1.929", "H -1.916 -0.566 0.590", "H -0.836 2.461 -1.478", "H -1.556 -1.417 -1.170", "H 0.122 -0.909 -2.474", "H -0.912 1.076 -2.173", "H 0.145 -0.270 -0.613", "H -3.057 -1.819 -0.848"], "intermediate 3": ["F 0.329 1.353 2.816", "Si -0.333 1.752 1.373", "F -1.032 3.110 2.040", "F 0.630 2.650 0.408", "N 0.709 0.115 0.657", "Si 2.320 0.487 -0.041", "Si 0.711 -1.274 1.798", "O -1.718 1.135 0.808", "O -2.728 0.342 -2.950", "O 0.516 -1.599 -2.490", "O -1.445 -0.719 -0.896", "H 2.155 1.149 -1.347", "H 3.064 1.322 0.924", "H 3.034 -0.802 -0.213", "H 0.894 -2.506 0.998", "H 1.847 -1.108 2.727", "H -0.582 -1.319 2.509", "H -1.681 0.352 0.126", "H -3.435 0.884 -2.572", "H -2.271 -0.075 -2.155", "H -0.232 -1.291 -1.900", "H 1.029 -2.206 -1.937", "H 0.078 -0.222 -0.115", "H -1.861 -1.529 -0.568"], "saddle 4": ["F 1.033 1.787 2.164", "Si 1.351 1.102 0.715", "F 2.889 1.742 0.708", "F 1.931 -0.431 0.803", "N -0.540 0.197 0.976", "Si -1.741 1.329 1.673", "Si -0.512 -1.417 1.746", "O 0.871 1.710 -0.690", "O -0.979 0.496 -1.726", "O 2.103 -2.220 -1.573", "O 0.182 -1.221 -3.288", "H -1.476 2.695 1.180", "H -3.088 0.891 1.238", "H -1.648 1.254 3.146", "H 0.351 -1.365 2.943", "H -0.048 -2.416 0.765", "H -1.898 -1.742 2.169", "H 0.016 1.245 -1.206", "H -0.310 -0.524 -2.738", "H -1.731 1.035 -2.010", "H 1.419 -1.845 -2.180", "H 2.059 -1.663 -0.779", "H 0.607 -0.726 -4.005", "H -0.841 0.086 -0.031"]}, "run_times": ["search by a learned potential (OrbMol-v2) plus a model of solvation (24 atoms): 836 s on 32 vCPUs (AMD EPYC).", "convergence of saddles, with the descents to their ends, by B3LYP-D4 in C-PCM water, in PySCF, 9 runs (24 atoms): 238 to 785 s each on 8 vCPUs (AMD EPYC, Intel Xeon).", "relaxation of the lowest candidates by B3LYP-D4 in C-PCM water, in PySCF, 5 runs (24 atoms): 359 to 490 s each on 8 vCPUs (AMD EPYC).", "vibrations by B3LYP-D4 in C-PCM water, in PySCF, 11 runs (13 to 24 atoms): 154 to 813 s each on 16 vCPUs (AMD EPYC, Intel Xeon).", "def2-TZVPD single points in PySCF, in four functionals in SMD water, and in ωB97M-V also in C-PCM and a vacuum, 18 runs (3 to 24 atoms): 18 to 1,009 s each on 4 vCPUs (AMD EPYC, Intel Xeon).", "search by a learned potential (OrbMol-v2) plus a model of solvation, 2 runs (11 to 13 atoms): 105 to 298 s each on 16 vCPUs (AMD EPYC).", "relaxation of the lowest candidates by B3LYP-D4 in C-PCM water, in PySCF, 5 runs (3 to 13 atoms): 16 to 225 s each on 4 vCPUs (AMD EPYC).", "vibrations by B3LYP-D4 in C-PCM water, in PySCF, 4 runs (3 to 11 atoms): 7 to 101 s each on 4 vCPUs (AMD EPYC).", "search by a learned potential (OrbMol-v2) plus a model of solvation, 3 runs (3 to 10 atoms): 10 to 133 s each on 4 vCPUs (AMD EPYC)."]}